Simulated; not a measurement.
{"formula": "Be4B", "space_group": "P4/nmm", "property": "the elastic constants, and the bulk, shear and Young's moduli", "method": {"name": "small strains, starting from the crystal as relaxed in vdW-DF-cx", "program": "VASP 6.6.1", "run_in": "vdW-DF-cx", "as_run": ["VASP strained the relaxed crystal, in vdW-DF-cx."], "in_general": "The cell is strained slightly along each independent direction, its atoms are relaxed, and the elastic constants are read from the stresses, in the ground state's own method and magnetic order. The moduli are Hill's means for a dense polycrystal at 0 K. They say how a perfect crystal gives at first, and nothing of when it yields or breaks. Our DFT code, VASP or ABINIT gives the forces and stresses, and our own scripts fit the constants to them. Outside our DFT code they also relax the atoms, and they correct VASP's stress for its cutoff."}, "notes": ["VASP strained the relaxed crystal, in vdW-DF-cx."], "values": {"bulk_modulus_in_GPa": 132, "shear_modulus_in_GPa": 146, "Young's_modulus_in_GPa": 320}, "structure": {"origin_choice": 2, "cell": {"a": 3.358, "c": 7.035}, "sites": [["Be", "2a", 0.75, 0.25, 0], ["Be", "2c", 0.25, 0.25, 0.4817], ["Be", "4f", 0.75, 0.25, 0.3046], ["B", "2c", 0.25, 0.25, 0.1688]], "relaxed_in": "vdW-DF-cx", "starting_structure": "a measured one from the Crystallography Open Database"}, "notes_on_the_results": {"notes": ["Elastic constants in GPa (atoms relaxed under strains of about 2%, x along a and y in the plane of a and b): C₁₁ = 355, C₁₂ = −14.0, C₁₃ = 51.1, C₃₃ = 302, C₄₄ = 167, C₆₆ = 105.", "A polycrystal, by Hill's mean: bulk modulus 132 GPa, shear modulus 146 GPa, Young's modulus 320 GPa, Poisson's ratio 0.10."]}, "run_times": {"this_calculation": ["The learned potential PET-OMat, finite-difference Hessian to precondition DFT's relaxation, 4 runs (10 atoms): 12 to 13 s each on 4 vCPUs (AMD EPYC), summing to 50 s.", "VASP, vdW-DF-cx relaxation in a fixed cell for the elastic constants, 4 runs (10 atoms, 2,312 k-points): from 2.6 min (3 steps) to 5.2 min (4 steps) on 16 vCPUs, summing to 17 min.", "Together these used 4.5 vCPU-hours."]}}